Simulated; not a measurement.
{"formula": "RbFe(SO4)2", "space_group": "P-3", "property": "magnetocrystalline anisotropy and orbital moments", "method": {"name": "r²SCAN with spin–orbit coupling, in the projected form, by second variation", "program": "dft", "known_error": "On insulators with first-row d³ or high-spin d⁵ ions in our tests, it missed the measured anisotropy by up to 0.35 meV per magnetic atom. On eight of those in the DFT code, second variation missed by up to 0.13 meV, which was half of that crystal's measured value, and gave the wrong sign for one with a tiny anisotropy. r²SCAN has no unique form for spins that can tilt. On 60 random magnets with small cells, in the DFT code but with older PAW data and coarser k-meshes, the spin–orbit part in its multicollinear form, which we trust less, differed from the projected form's by a median of 21%, and had the other sign for 6. In the projected form, second variation came within 10% of self-consistent runs for 56 of the 58 of those that had both."}, "notes": ["These values belong to the calculated collinear order, which may well not be the real one, and another order would have others.", "The anisotropy is for 0 K, and includes the dipolar energy. We haven't tested the orbital moments against measurements.", "An element's sites are numbered as they come in the structure.", "The remaining notes are on the crystal's structure and ground state.", "In our tests on oxides, the gap in r²SCAN with a U missed measured ones by 0.5 eV on average, and was about as often too wide as too narrow.", "r²SCAN+U can choose the wrong magnetic order, or give one to a crystal that really has none."], "structure": {"cell": {"a": 4.871, "c": 8.328}, "sites": [["Rb", "1a", 0, 0, 0], ["Fe", "1b", 0, 0, 0.5], ["S", "2d", "1/3", "2/3", 0.2964], ["O", "2d", "1/3", "2/3", 0.1222], ["O", "6g", 0.0703, 0.36, 0.3569]], "relaxed_in": "r²SCAN+U (U = 2.5 eV on Fe)", "starting_structure": "a calculated one from the Materials Cloud three-dimensional crystals database, as copied in the data set Massive Atomic Diversity"}, "values": {"anisotropy_constant_MJ_per_m3": 0.055, "anisotropy_energy_meV_per_magnetic_atom": 0.059, "easy_axis": "[1 0.02 0.03]", "hard_axis": "[−0.28 −0.42 1]", "direction_is_clear_of_the_known_error": false, "orbital_moments_μB": {"spins along [1 0.02 0.03]": {"Fe": 0.015}, "spins along [0.48 1 0.11]": {"Fe": 0.015}}}, "ground_state": {"method": "r²SCAN+U", "program": "dft", "energy_above_hull_meV_per_atom": 0, "magnetic_order": "antiferromagnetic"}, "notes_on_the_results": {"notes": ["In the calculated order, spins are opposed in 2/3 of the Fe–Fe pairs at 4.87 Å. The real crystal's pattern can be another.", "Spin–orbit coupling is added to the collinear state by second variation. In r²SCAN the spin moments within atomic spheres are Fe ±3.99, O2 ±0.07 μB. This calculation leaves out the U, so its moments and gap differ from the ground state's. Without spin–orbit coupling, and on a rough k-mesh, the gap is about 2.1 eV.", "The easiest direction comes out as [1 0.02 0.03]. Spins along [0.48 1 0.11] cost 0.059 meV per magnetic atom more, and along [−0.28 −0.42 1], the hardest, 0.076. The barrier between the first two is K = 0.055 MJ/m³. In our tests on insulators semilocal functionals have missed by as much as this K, so which direction is easiest is in some doubt. The order has less symmetry than the crystal, and this is for the domain whose spins are reversed by the shortest step along [110] and kept by that along a.", "In meV per magnetic atom, the energy along [0.48 1 0.11] less that along [1 0.02 0.03] is made of +0.007 from spin–orbit coupling in second variation and +0.052 from the dipolar fields between the atoms (without a sample's shape). Half the change in each element's spin–orbit energy is Rb +0.000, Fe +0.006, S +0.000, O +0.001. That splits what two elements cause together equally between them, and would add up to the first part if second order were exact.", "Orbital moments are means over a site's atoms, projected on orthogonalised (Löwdin) atomic orbitals, in second variation, and positive where parallel to the atom's spin.", "The dipolar part is summed over the spin density of the run without spin–orbit coupling. It leaves out each atom's field on itself, taking an atom to be all the points that lie nearest to it.", "In its projected form, r²SCAN sees the spin density only along the direction that is being tested, so a tilt of the spins away from that direction has no exchange field.", "The finest k-mesh has 256 points, with a smearing of 0.05 eV. The directions are compared by their free energies at that smearing. The PAW data and the cutoff, of 594 eV, are the defaults of the DFT code."]}, "run_times": {"this_property": ["r²SCAN single point (24 atoms, 32 k-points, spin-polarised): 64 s on 4 vCPUs (Intel Xeon).", "NumPy and SciPy, dipolar sum over the spin density: 40 s on 4 vCPUs (Intel Xeon).", "r²SCAN single point with force-theorem magnetic anisotropy, continued from the converged state, 2 runs (24 atoms, 32 k-points, spin-polarised): 3.6 min and 11 min (256-point k-mesh for the non-self-consistent bands) on 4 vCPUs (Intel Xeon).", "Together these used 66 vCPU-minutes."]}}